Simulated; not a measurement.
{"formula": "Ba2ZnWO6", "space_group": "Fm-3m", "property": "the gap in a hybrid made for molecules, with unscreened exchange at long range", "method": {"name": "a long-range corrected hybrid, starting from the crystal as relaxed in r²SCAN", "program": "dft", "settings": {"hybrid": "CAM-B3LYP"}, "run_in": "CAM-B3LYP", "as_run": ["The DFT code calculated the crystal as relaxed in r²SCAN, with no atom moved, in CAM-B3LYP, which has 19% exact exchange at short range and 65% at long range, with parameters fitted to molecules."], "in_general": "CAM-B3LYP (Yanai et al., 2004) and LC-ωPBE (Vydrov and Scuseria, 2006) lack a crystal's screening. Spin–orbit coupling and zero-point motion are left out. Allowing for those, in our tests CAM-B3LYP's gaps were 1 to 3 eV too wide in semiconductors and main-group oxides, and LC-ωPBE's 4 to 5, reaching 5 and 7 with partly filled d shells. CAM-B3LYP was within about 1 eV in alkali halides and alkaline-earth fluorides. The DFT code gives the levels and the moments. Our own scripts find the band edges, taking levels between the k-mesh's points from a like hybrid of shorter range."}, "notes": ["The DFT code calculated the crystal as relaxed in r²SCAN, with no atom moved, in CAM-B3LYP, which has 19% exact exchange at short range and 65% at long range, with parameters fitted to molecules."], "structure": {"cell": {"a": 8.126}, "sites": [["Ba", "8c", 0.25, 0.25, 0.25], ["Zn", "4a", 0, 0, 0], ["W", "4b", 0.5, 0.5, 0.5], ["O", "24e", 0.2627, 0, 0]], "relaxed_in": "r²SCAN", "starting_structure": "a calculated one from the Materials Project"}, "values": {"band_gap_by_CAM-B3LYP_in_eV": 7.6}, "notes_on_the_results": {"notes": ["Band gap (CAM-B3LYP): 7.60 eV, indirect, from a point near k = (0.44, 0.44, 0.05) to X. The least direct gap is 7.72 eV, at X. r²SCAN's own gap is 3.43 eV, and its least direct gap is 3.54 eV. Here k is in the reciprocal axes of the conventional cell."]}, "run_times": {"this_calculation": ["CAM-B3LYP single point (10 atoms, 4×4×4 k-mesh): 10 s on 16 vCPUs (AMD EPYC).", "The DFT code, double-range-separated hybrid single point with band energies (10 atoms, 4×4×4 k-mesh, bands at 1 k-point): 12 s on 16 vCPUs (AMD EPYC).", "Together these used 5.9 vCPU-minutes."]}}